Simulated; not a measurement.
{"film": "amorphous In–Ga–Zn oxide (In:Ga:Zn = 1:3:2)", "defect": "one H in an oxygen vacancy", "method": "Plane-wave PAW DFT in VASP 6.6.1, with the potentials In_d, Ga_d_GW, Zn, O and H, at 450 eV, in a periodic amorphous cell of about 72 metal atoms, made self-consistent at the one k-point (¼, ¼, ¼). Each run begins with a rough one in PBEsol, which in a charged cell gives a BRMIX warning, as it starts from neutral atoms. Every run is a single point at a structure that r²SCAN relaxed in our DFT code, in a cell that a learned potential had quenched. A defect's structure is a minimum from a search about one site. It needn't be the lowest there, nor its charge the stable one. The cell has one defect for about 100 O, and a uniform background cancels any charge. Its O are matched to the perfect film's by the least movement, which also names any vacant site, and a distance from the defect is from the nearest of that site and its H. r²SCAN and LAK are meta-GGAs, and HSE06 is a screened hybrid. A shift is a core electron's binding energy, as XPS sees it, less its element's mean in the perfect cell. An initial-state shift has no hole, and is that of the depth of r²SCAN's 1s level, for the metals too. A shift with the hole comes from the cost in total energy of taking an electron from one atom's O 1s, In 3d, Ga 2p or Zn 2p shell and out of the cell, while the valence electrons relax, without spin, and the atoms and the other core electrons are held. That cost less the 1s level's depth is set against its mean over eight O, or two atoms of that metal, drawn at random from the perfect cell, and the difference is added to the initial-state shift. A defect's cell is aligned with the perfect one on the levels of the half of the atoms that lie furthest from the defect. The atoms described are any hydroxyl's O, the nearest metal to any H on metal and, where electrons are trapped, the nearby metal or pair of metals whose spheres gain most s electrons in r²SCAN. Beside an H, those must also match the metals that hold the electrons in our DFT code. If that leaves no O or no metal, the most changed one is added, which is that within 4 Å whose 1s level the defect moves most, up or down. In, Ga and Zn count as bonded to O within 2.65, 2.35 and 2.5 Å, and to H within 2.45, 2.2 and 2.25, and H to O within 1.3.", "film's_making": "The film is modelled by 8 cubic, periodic and stoichiometric cells of 168 atoms, with no surface and no hydrogen of their own. A learned potential cooled each from a melt, at 10 K/ps from 1,900 to 700 K, at no pressure. r²SCAN relaxed the cells to zero pressure, though a cube keeps a shear stress of about 1 GPa, and aged them: it put a vacancy (neutral, and +2) or a proton at each O, or a hydride beside each metal atom, relaxed, undid that and relaxed again, and kept any form that was over 0.04 eV lower with no O–O or metal–metal bond. A wider search can still find lower ones. A sputtered or ALD film isn't made so, and its structure may differ.", "known_errors": "An initial-state shift can have the wrong sign beside a defect: in our first 450 or so defects, r²SCAN's hole added 0.4 to 1.0 eV at a hydroxyl, and took 0.3 to 1.0 eV from a metal with trapped electrons, 0.2 ± 0.1 from a hydride's metal and 0.1 ± 0.2 from an O beside a vacancy. Beside a charged defect that was alone, with no free carriers, the shifts would be roughly 0.2 eV higher for each positive charge and lower for each negative one, which can be 100% of them, and that isn't added. The few drawn atoms leave the zero of the shifts with a hole unsure by about 0.04 eV, or 8% of a shift of 0.5 eV. In five defects' cells, a cutoff of 600 eV or four k-points moved r²SCAN's shifts by at most 0.01 eV, or 2% of their mean size. Between gases, such shifts were within about 5% of those of PySCF with all electrons, though each metal had only two or three gases. No larger cell was tried, and no second code has repeated a film.", "lab_check": "Against hydroxyls' measured O 1s shifts in eight crystalline hydroxides and oxyhydroxides, r²SCAN's were 14% (0.16 eV) off on average, mostly too small, which passes our bar of 25%. LAK's and HSE06's were 12% off. In amorphous InGaZnO₄, ZnGa₂O₄ and ZnAl₂O₄, seven separations of O 1s from a metal's line, less the same in that metal's own oxide, were 92% (0.23 eV) off in r²SCAN, which misses that bar, though the sources themselves scatter by 0.1 to 0.3 eV. The shifts of metal–metal bonds in GaSe and InSe had the right sign and were 33% too small, but are too few for a test. No shift at a vacancy or a hydride was checked.", "series": "XPS shifts: single H atoms in oxygen vacancies in amorphous In–Ga–Zn oxide (In:Ga:Zn = 1:3:2)", "cell": {"name": "cell 5, site 123", "atoms_with_no_defect": "In12 Ga36 Zn24 O96", "side_Å": 12.89, "film's_density_g/cm³": 5.48}, "charge": "−1", "hydrogen_is": "H on metal", "metals_about_the_vacant_site_in_the_perfect_film": "InGa2", "atoms_within_4_Å_of_the_defect_or_described_below,_by_their_numbers_in_this_cell,_xyz_in_Å": "the vacant site: 0.07 0.06 0.35; H 167: 0.00 0.00 0.00; Ga 34: -0.81 1.40 -0.45; Ga 15: 0.02 -1.88 -0.19; O 127: -1.45 1.97 1.16; O 113: 1.17 -1.70 -1.68; O 126: 1.74 -2.10 0.83; O 165: -1.89 0.91 -1.85; Ga 17: 2.72 -0.58 1.01; O 125: -1.53 -1.98 -1.28; O 74: -0.75 -2.48 1.37; O 142: 2.24 0.78 2.12; O 118: 0.30 2.72 -1.05; In 3: 0.37 2.21 2.36; Zn 65: 2.11 -0.14 -2.22; Ga 18: -2.77 -0.61 -1.30; O 128: 3.29 0.27 -0.58; O 147: 0.86 0.89 -3.31; O 144: 0.04 0.88 3.92; O 82: -3.69 -0.32 0.22; Zn 64: 0.77 -3.03 2.68; Ga 40: 1.04 2.65 -2.73", "about_this_form": ["Its H is bonded as at charge +1, and metals nearby trap the two further electrons. Except in Ga-rich films with no In, such forms nearly always lie over their site's form at +1 in HSE06, even with the Fermi level at the conduction edge.", "The film doesn't go back once this defect is undone, so its changes include a lasting rearrangement."], "atoms": [{"line": "O 1s of atom 74", "is": "the most changed O within 4 Å", "neighbours_(and_how_many_O_each_metal_has)": "Ga at 1.83 Å (4 O), Ga at 1.84 Å (4 O), Zn at 2.08 Å (5 O)", "from_the_defect_Å": 2.86, "in_the_perfect_film": "Ga at 1.88 Å (4 O), Ga at 1.96 Å (5 O), In at 2.20 Å (5 O), Zn at 2.37 Å (5 O)", "moved_from_there_Å": 0.42, "initial-state_shift_in_r²SCAN_eV": -0.59, "of_which_the_change_from_the_perfect_film_eV": -0.73, "shift_with_the_hole_eV": {"r²SCAN": -0.49, "LAK": -0.51, "HSE06": -0.49}}, {"line": "Ga 2p of atom 34", "is": "the nearest metal to an H on metal", "neighbours": "O at 1.83, 1.83 and 1.84 Å; H at 1.68 Å; nearest metal Ga at 2.93 Å", "from_the_defect_Å": 1.68, "in_the_perfect_film": "O at 1.80, 1.84, 1.85 and 1.86 Å; nearest metal In at 2.98 Å", "moved_from_there_Å": 0.15, "initial-state_shift_in_r²SCAN_eV": 0.34, "of_which_the_change_from_the_perfect_film_eV": 0.34, "shift_with_the_hole_eV": {"r²SCAN": 0.1, "LAK": 0.1, "HSE06": 0.11}}, {"line": "In 3d of atom 3", "is": "a metal with a share of the trapped electrons", "neighbours": "O at 2.08, 2.19 and 2.37 Å; nearest metal Ga at 2.71 Å", "from_the_defect_Å": 2.96, "in_the_perfect_film": "O at 2.08, 2.14, 2.16, 2.19 and 2.20 Å; nearest metal Ga at 2.98 Å", "moved_from_there_Å": 2.77, "s_electrons_gained_in_r²SCAN": 0.28, "initial-state_shift_in_r²SCAN_eV": 0.29, "of_which_the_change_from_the_perfect_film_eV": -0.14, "shift_with_the_hole_eV": {"r²SCAN": -0.28, "LAK": -0.3, "HSE06": -0.32}}], "other_atoms_within_4_Å": {"columns": "the atom (and its neighbours), its distance from the defect in Å, its initial-state shift in r²SCAN, and the change in that from the perfect film, in eV", "rows": ["Ga 15 (4 O and 1 H, was 5 O) 1.89 0.26 0.24", "O 127 (In2Ga) 2.58 0.01 -0.06", "O 113 (Ga2Zn) 2.67 -0.36 -0.08", "O 126 (Ga2Zn2) 2.77 0.21 -0.37", "O 165 (Ga2Zn) 2.80 0.31 -0.01", "Ga 17 (4 O) 2.80 0.14 -0.33", "O 125 (Ga3) 2.81 -0.14 -0.08", "O 142 (InGa2, was Ga3) 2.89 0.33 -0.41", "O 118 (Ga2Zn) 2.93 0.23 -0.13", "Zn 65 (4 O) 3.06 0.05 -0.10", "Ga 18 (4 O) 3.12 0.02 -0.19", "O 128 (InGaZn2) 3.36 0.61 -0.07", "O 147 (GaZn3) 3.54 0.36 -0.23", "O 144 (InGaZn) 3.66 -0.20 -0.21", "O 82 (Ga2Zn) 3.71 0.07 -0.39", "Zn 64 (5 O) 3.94 -0.27 -0.64", "Ga 40 (4 O) 3.94 0.20 -0.15"]}, "initial-state_shifts_in_r²SCAN_of_the_cell's_95_O": {"mean_change_from_the_perfect_film_of_the_12_within_4_Å_eV": -0.23, "greatest_eV": {"here": 1.0, "at_the_same_sites_in_the_perfect_film": 1.03}, "number_over_+0.8_eV": {"here": 2, "at_the_same_sites_in_the_perfect_film": 2}}, "rough_addition_to_the_shifts_beside_the_defect_if_it_were_alone,_with_no_background_or_free_carriers,_as_a_point_charge_in_the_film's_calculated_static_permittivity_eV": -0.23, "mean_seconds_for_one_hole_on_16_vCPUs,_with_the_last_two_starting_from_r²SCAN's_orbitals": {"the start in PBEsol": 302, "r²SCAN": 474, "LAK": 495, "HSE06": 2743}, "run_times": ["r²SCAN ground state, with core levels and field gradients, in VASP, 2 runs (168 atoms): 504 to 864 s each on 16 vCPUs (AMD EPYC, Intel Xeon).", "single points with a core hole in r²SCAN, then LAK, then HSE06, in VASP, 3 runs (168 atoms): 3,803 to 4,224 s each on 16 vCPUs (AMD EPYC, Intel Xeon).", "LAK ground state, with core levels and field gradients, in VASP (168 atoms): 655 s on 16 vCPUs (Intel Xeon).", "HSE06 ground state, with core levels and field gradients, in VASP (168 atoms): 3,266 s on 16 vCPUs (AMD EPYC)."]}